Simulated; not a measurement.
{"fragment": "star-C4", "formula": "C4", "abbreviations": {"star-C4": "three bare carbon atoms around a fourth, C4"}, "face": "Mo(110)", "about": "Part of a survey of atoms and small clusters of C, B, Si and P, some with N or O, which a precursor or co-reactant might leave in the thermal atomic layer deposition of Mo on itself. The slab was cut from the crystal at rev-vdW-DF2's lattice (a = 3.149 Å), and is 6.7 Å thick, with its lowest 50% of atoms held. In rev-vdW-DF2's tests of this slab with Cl, CO and an adatom, a finer k-mesh than the energies' moved an energy of adsorption by up to 0.03 eV (1.5%), a wider cell (where the site was the same) by 0.02 eV (0.8%), and more held layers by 0.02 eV (0.9%), where the percentages are of those energies' mean size. ", "method": "Plane-wave PAW DFT. rev-vdW-DF2 made the structures and vibrations, from starts that learned potentials proposed, and r²SCAN+rVV10, optB88-vdW and RPBE are single points on those structures. optB88-vdW is close kin to rev-vdW-DF2, so their agreement shows little, and RPBE has no dispersion, so it binds large fragments too weakly. A star marks what is adsorbed. Each fragment is alone in its cell on a clean face, where a film that grows is crowded and rough. Energies are electronic, with no zero-point energy unless they say so. The slab is Mo64, with its lowest 32 atoms held, in a cell of 1.12 nm² by 22.5 Å, with a dipole correction. Its k-mesh is 2×2 shifted for structures and 3×3 for energies, which are extrapolated from a Gaussian smearing of 0.2 eV. Each energy had a search for lower electronic states. rev-vdW-DF2's also tested for a magnet, and the other methods have spin only where it found one. Free molecules and solids were relaxed in rev-vdW-DF2 too, in cells and meshes of their own, and each method has one cutoff for them and the slab. Atoms count as bonded within 1.22 times the sum of their covalent radii plus 0.1 Å, and hollows of different stacking aren't told apart. Wavenumbers are with the slab held still, so by the reduced mass the stretch of a bond to one of its atoms is too low, by up to about half where that atom is much the lighter.", "search": "The learned potential PET-MAD relaxed 112 starts, which were made by docking it at random sites. It then tried 64 changes to the lowest. Another learned potential relaxed 144 more starts. DFT relaxed 3 of the proposed structures.", "known_errors": ["Against 9 binding energies of H, O and small molecules on Ru, Rh and Ir, derived from measurements, the mean absolute error was 0.33 eV (29% of the mean size) in rev-vdW-DF2, 0.49 (43%) in r²SCAN+rVV10, 0.33 (29%) in optB88-vdW and 0.29 (25%) in RPBE. In rev-vdW-DF2, all of them were too strong. RPBE's error is mostly that of NH₃ and two alkanes, which it binds too weakly or not at all. In rev-vdW-DF2, 7 differences between them of over 0.2 eV (0.61 on average) were 25% off, and 100% had the right sign. So rev-vdW-DF2 missed our pass mark (0.2 eV and 25%, with differences under 50% off and 85% right in sign). Trends between faces are barely tested. No measured case had a halogen, a precursor or a large ligand, or was on Mo or a compound.", "No measured case had B, Si, P, a bare cluster or a C–C scission, and the error in an energy of formation grows with each atom.", "A random 75 early fragments were searched again, about three times as hard and from another seed. In rev-vdW-DF2 that found a state over 0.1 eV lower (3% of a mean formation energy) in 6 of them, by at most 0.8 eV. The larger ones among them had had about 50 to 65 starts on PET-MAD, where later ones have 112."], "first_starts_that_became_something_else_on_PET-MAD": {"CCCC*": 23, "cyclo[C(C)CC]*": 2, "[C]1[C]2[C][C]12*": 1}, "formation_energy_eV": {"reaction": "4 CH4(g) → star-C4* + 8 H2(g)", "rev-vdW-DF2": 5.7, "r²SCAN+rVV10": 6.27, "optB88-vdW": 5.83, "RPBE": 6.9, "range": "1.20 eV, 19% of their mean size (0.57 eV without RPBE)", "signs": "agree"}, "formation_energy_per_atom_eV": {"rev-vdW-DF2": 1.43, "r²SCAN+rVV10": 1.57, "optB88-vdW": 1.46, "RPBE": 1.73}, "in_rev-vdW-DF2": {"bonded": "C to 3 Mo (×4)", "bonds_to_the_slab_Å": {"C1–Mo(s)": [2.08, 2.14, 2.14], "C2–Mo(s)": [2.27, 2.53, 2.53], "C3–Mo(s)": [2.11, 2.12, 2.22], "C4–Mo(s)": [2.11, 2.12, 2.22]}, "own_bonds_Å": {"C1–C2": 1.51, "C2–C3": 1.5, "C2–C4": 1.5}, "bader_charge_e": -2.54, "bader_charges_e": {"C1": -0.84, "C2": -0.07, "C3": -0.81, "C4": -0.81}, "work_function_eV": {"clean": 4.84, "with_it": 5.14}, "d_band_centre_of_the_bonded_atoms_when_clean_eV": -0.21, "largest_move_of_a_slab_atom_Å": 0.29, "wavenumbers_cm-1": "279 286 364 440 502 513 533 558 606 838 869 893", "poses_and_their_eV_above_it_on_the_structures_mesh": [["C to 3 Mo (×4)", 0.0], ["C to 3 Mo (×3); C to 1 Mo", 0.27], ["C to 4 Mo; C to 1 Mo; C to 3 Mo; C to 2 Mo", 0.33]], "structure_Å": "C1 0.00 0.00 1.35; C2 1.21 -0.85 1.66; C3 1.00 -2.31 1.40; C4 2.51 -0.17 1.40; Mo(s) 1.29 1.05 0.00; Mo(s) -0.56 -1.57 0.00; Mo(s) -1.40 0.99 0.18; Mo(s) 2.41 -1.71 -0.06; Mo(s) 0.53 -4.01 0.22; Mo(s) 3.95 0.84 0.22"}, "run_times": ["a search for a fragment's poses with the learned potential PET-MAD (68 atoms): 314 s on 16 vCPUs (AMD EPYC).", "relaxations with a learned potential, and not DFT (68 atoms): 6 s on one shared H100.", "rev-vdW-DF2 relaxation of a slab, 4 runs (64 to 68 atoms): 29 to 77 s each on 16 vCPUs (AMD EPYC).", "rev-vdW-DF2 single point on a slab, with a search for lower electronic states, 3 runs (64 to 68 atoms): 19 to 242 s each on 16 vCPUs (AMD EPYC).", "r²SCAN+rVV10 single point on a slab, with a search for lower electronic states, 2 runs (64 to 68 atoms): 123 to 437 s each on 16 vCPUs (AMD EPYC, Intel Xeon).", "optB88-vdW single point on a slab, with a search for lower electronic states, 2 runs (64 to 68 atoms): 37 to 69 s each on 16 vCPUs (AMD EPYC).", "RPBE single point on a slab, with a search for lower electronic states, 2 runs (64 to 68 atoms): 32 to 39 s each on 16 vCPUs (AMD EPYC).", "rev-vdW-DF2 force constants of an adsorbate by finite differences in the DFT code (68 atoms): 569 s on 16 vCPUs (Intel Xeon)."]}